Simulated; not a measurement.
{"formula": "Dy2Co7B3", "space_group": "P6/mmm", "property": "surface energy and work function", "of": {"face": "(1 0 -1 1)", "terminations": ["B (out of CoB), with 3 Co at 0.22 Å beneath it as cut", "Co (out of CoB), with Dy at 0.47 Å beneath it as cut"]}, "method": {"name": "r²SCAN on a slab", "program": "our DFT code", "known_error": "In our r²SCAN tests on four faces of Fe and Ni, work functions were 0.25 to 1.0 eV too low, and Fe's mean surface energy matched measurement; other magnets' are untested."}, "notes": ["The slab was started in the crystal's magnetic order, and no other was tried at the face.", "The surface stress is rough: in our test on one face of a metal, it went from 0.8 to 1.9 N/m with the mesh and the thickness.", "The moments are sizes, for each element's outermost atoms, however deep those lie. Each is within a sphere whose radius is about 0.4 of its atom's shortest bond, so a change in that bond at the face changes the value by that alone.", "The cut shares one plane's atoms unevenly between the two sides, and a face that ends in a whole plane can have very different values.", "The cut breaks 29.9 Dy–Co (2.87 to 3.17 Å), 20.9 Co–Co (2.41 to 2.90 Å), 13.5 Dy–B (2.90 Å), 9.0 Co–B (2.04 to 2.07 Å) and 1.5 Dy–Dy (2.97 Å) bonds per nm², for the two new faces together.", "The slab's two sides differ, so its energy and stress are their means, and any pair of numbers is in the order of the terminations.", "The slab is bare and stoichiometric. A learned potential (PET-OMat) chose its cut and starting positions, from which r²SCAN relaxed it, with its middle held. A reconstruction may have been missed, and no other thickness was tried.", "The remaining notes are on the crystal's structure and ground state.", "Dy is calculated as trivalent, with its 4f electrons held in the core, so their moment and levels are left out. Its PAW file is pslibrary's, regenerated with an added f projector that was set by agreement with VASP.", "r²SCAN puts the magnetic metals Cr, Fe and Co too low in energy beside many of their compounds, so one that has been made can seem unstable, most of all where that element is among its competing phases.", "r²SCAN can give a metal moments that are too large, or that the real one lacks, and can choose the wrong order."], "caution": "Some of these results are doubtful; see the notes after them.", "values": {"mean_surface_energy_J_per_m2": 2.46, "work_function_eV": [3.98, 4.0], "mean_tensile_surface_stress_averaged_over_directions_N_per_m": 1.1, "outer_atoms_move_out_from_slab_middle_A": [{"B": -0.23}, {"Co": -0.05}], "moment_within_spheres_of_topmost_atoms_μB": [{"Co": {"least": 1.51, "greatest": 1.94}}, {"Co": 1.15}], "their_moment_within_spheres_in_the_crystal_μB": [{"Co": {"least": 1.35, "greatest": 1.95}}, {"Co": 0.21}]}, "structure": {"cell": {"a": 5.02, "c": 12.584}, "sites": [["Dy", "1a", 0, 0, 0], ["Dy", "1b", 0, 0, 0.5], ["Dy", "2e", 0, 0, 0.2638], ["Co", "2c", "1/3", "2/3", 0], ["Co", "6i", 0.5, 0, 0.1534], ["Co", "6i", 0.5, 0, 0.3851], ["B", "2d", "1/3", "2/3", 0.5], ["B", "4h", "1/3", "2/3", 0.2706]], "relaxed_in": "r²SCAN", "starting_structure": "a measured one from the Crystallography Open Database", "slab": {"atoms": 72, "thickness_A": 12.3, "surface_cell": {"a": 5.02, "b": 13.55, "gamma": 79.3}}}, "ground_state": {"method": "r²SCAN", "program": "our DFT code", "energy_above_hull_meV_per_atom": 33, "magnetic_order_without_4f_moments": "ferromagnetic"}, "notes_on_the_results": {"notes": ["Those differ slightly, which adds to the error of any difference between the runs, and can by itself fail a check.", "Another cut of this face gives 2.46 J/m², as the mean of its two sides."]}, "run_times": {"this_property": ["The learned potential PET-OMat, first guess at the structure, which DFT may not use (24 atoms): 11 s on 4 vCPUs (AMD EPYC).", "The learned potential PET-OMat, screening and relaxations of candidate slabs, 3 runs (at most 96 atoms): from 43 s (1 face) to 1.8 min (5 faces) on 16 vCPUs, summing to 3.5 min.", "Our DFT code, r²SCAN relaxation in a fixed cell, 4 runs (spin-polarised, cell with vacuum): from 55 s (24 atoms, 64 k-points, 5 steps) to 32 min (72 atoms, 24 k-points, 8 steps) on 16 vCPUs, summing to 63 min.", "Our DFT code, r²SCAN single point, 6 runs (spin-polarised): from 22 s (24 atoms, 121 k-points, cell with vacuum) to 30 min (72 atoms, 44 k-points, cell with vacuum) on 16 vCPUs, summing to 69 min.", "Our DFT code, r²SCAN single point (24 atoms, 726 k-points, spin-polarised): 3.1 min on 16 vCPUs (Intel Xeon).", "Together these used 37 vCPU-hours.", "These runs were for 4 cuts of its faces together."]}}